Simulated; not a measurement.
{"formula": "Ti2Ni", "space_group": "I4/mcm", "property": "magnetic ground state among collinear orders", "method": {"name": "r²SCAN", "program": "dft", "known_error": "On metals with no moment on V to Ni or in an f shell in our tests, it told rightly whether a magnet has a net moment or is an antiferromagnet in 4 of 7, gave moments to 7 of 18 that have no magnetic order, and made weak magnets' moments several times too large. Its competing phases and elements may have used any of our builds. Put on one zero, their energies agreed within 0.13 meV per atom in nine of ten, but about one magnetic run in fifty ended in another state."}, "notes": ["The moments are spins alone, and a site's is that within a sphere whose radius is about 0.4 of its atom's shortest bond.", "r²SCAN can give a metal moments that are too large, or that the real one lacks, and can choose the wrong order."], "caution": "Some of these results are doubtful; see the notes after them.", "values": {"magnetic_order": "antiferromagnetic", "kind_of_order_is_decided_in_this_method": true, "net_moment_μB_per_formula_unit": 0.0, "site_moments_μB": {"Ti": [0.62, -0.62]}, "list_of_orders": [{"order": "the ground state's order (spins opposed in all of the Ti–Ti pairs at 3.12 Å)", "energy_meV_per_magnetic_atom": -18.5}, {"order": "no moments", "energy_meV_per_magnetic_atom": 0}]}, "structure": {"cell": {"a": 6.018, "c": 4.951}, "sites": [["Ti", "8h", 0.1621, 0.6621, 0], ["Ni", "4a", 0, 0, 0.25]], "relaxed_in": "r²SCAN", "starting_structure": "a calculated one from the Alexandria database"}, "ground_state": {"method": "r²SCAN", "program": "dft", "energy_above_hull_meV_per_atom": 10}, "notes_on_the_results": {"notes": ["By their coarse meshes of k-points, the list's energies can be several meV off.", "The crystal lies 10 meV per atom above another structure of this formula, a measured one (COD 1527848) in space group Fd-3m.", "Spins are parallel out to 2.89 Å, and opposed in all of the Ti–Ti pairs at 3.15 Å and in all at 3.19 Å.", "This is the lowest state found from eight collinear starts. The list's distances and energies, per Ti, are from rougher runs with fewer k-points, on the structure relaxed from parallel spins. With the two compared states relaxed and with the full k-points, this state lies 22 meV per Ti below the state without moments."]}}